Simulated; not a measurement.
{"formula": "CsAuUTe3", "space_group": "Cmcm", "property": "magnetic ground state among collinear orders", "method": {"name": "r²SCAN+rVV10", "program": "dft", "known_error": "On compounds of Ce, Yb and the actinides in our tests, it told rightly whether a magnet has a net moment or is an antiferromagnet in 29 of 41, and gave moments to 30 of 43 that have no magnetic order."}, "notes": ["The moments are spins alone, and a site's is that within a sphere whose radius is about 0.4 of its atom's shortest bond.", "A label such as Te1 counts that element's sites, in the structure's order.", "A partly filled 5f shell has several states in r²SCAN, and a calculation can end in one that is up to 0.1 eV per atom above the lowest, with another gap and another ranking of the magnetic orders.", "The moments on uranium are the spins alone, without the orbital moment, which opposes the spin and is usually as large or larger. The real moments on uranium, and their order, may be quite different, or they may vanish.", "The fillings of the 5f orbitals in these states weren't compared, so some of the difference between them may not be a coupling of the spins.", "Spin–orbit coupling, which is left out, splits the 5f bands of uranium, and may change the band gap markedly.", "With moments on an open 5f shell, the gap in r²SCAN+rVV10 was typically one to two thirds of HSE06's in our tests, both without spin–orbit coupling, which may narrow them."], "caution": "Some of these results are doubtful; see the notes after them.", "values": {"magnetic_order": "antiferromagnetic", "kind_of_order_is_decided_in_this_method": true, "net_moment_μB_per_formula_unit": 0.0, "site_moments_μB": {"U": [2.19, -2.19], "Te1": [0.06, -0.06]}, "list_of_orders": [{"order": "the ground state's order (spins opposed in all of the U–U pairs at 4.44 Å, none at 5.71 Å and half at 8.60 Å)", "energy_meV_per_magnetic_atom": -20}, {"order": "spins opposed in all of the U–U pairs at 4.44 Å, half at 5.71 Å and half at 8.60 Å", "energy_meV_per_magnetic_atom": -17.0}, {"order": "spins opposed in all of the U–U pairs at 4.44 Å, all at 5.71 Å and half at 8.60 Å", "energy_meV_per_magnetic_atom": -13.7}, {"order": "spins opposed in none of the U–U pairs at 4.44 Å, all at 5.71 Å and all at 8.60 Å", "energy_meV_per_magnetic_atom": -13.6}, {"order": "parallel spins", "energy_meV_per_magnetic_atom": 0}]}, "structure": {"cell": {"a": 4.394, "b": 16.778, "c": 11.434}, "sites": [["Cs", "4c", 0, 0.2508, 0.25], ["Au", "4c", 0, 0.5389, 0.25], ["U", "4a", 0, 0, 0], ["Te", "4c", 0, 0.936, 0.25], ["Te", "8f", 0, 0.3737, 0.5481]], "relaxed_in": "r²SCAN+rVV10", "starting_structure": "a calculated one from the Materials Project"}, "ground_state": {"method": "r²SCAN+rVV10", "program": "dft", "energy_above_hull_meV_per_atom": 0}, "notes_on_the_results": {"notes": ["By their coarse meshes of k-points, the list's energies can be several meV off.", "Spins are opposed in all of the U–U pairs at 4.39 Å and in none at 5.72 Å. The spins form alternating (110) layers, 4.3 Å apart.", "This is the lowest state found from ten collinear starts. The list's distances and energies, per U, are from rougher runs with fewer k-points, on the structure relaxed from parallel spins. With the two compared states relaxed and with the full k-points, this state lies 29 meV per U below parallel spins. The list leaves out further states, from −11.5 up.", "Its bands and formation energy have no values with spin–orbit coupling, since the further runs for that didn't find the crystal's gap again, even without the coupling.", "The sizes of their spin moments in μB with the coupling, and in brackets without it, are: U 2.05 (2.16)."]}}